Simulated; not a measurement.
{"formula": "Cr2Ru3Ir3", "space_group": "Pm", "property": "Bader charges", "method": {"name": "r²SCAN, with Bader's analysis of the density", "program": "our DFT code", "known_error": "In our tests on over 100 crystals, our DFT code's and VASP's mean charges of an element differed by 0.01 e in the median, and by about 0.3 e at most, in perchlorates, where our DFT code's match a calculation with all the electrons."}, "notes": ["Sites are numbered by element in the order of the structure's list, and are given only where an element's atoms differ by 0.05 e or more.", "A Bader charge is not an oxidation state: in a salt it's usually smaller, and in an alloy it also counts how the atoms share the space.", "Our own script averages the atoms' charges, and gives any maximum of the density on a bond between two like atoms of a non-metal or metalloid to those atoms.", "Electrons between the atoms, as in an electride, count as an atom's unless the density has a maximum there.", "The values leave out spin–orbit coupling.", "The remaining notes are on the crystal's structure and ground state.", "r²SCAN puts the magnetic metals Cr, Fe and Co too low in energy beside many of their compounds, so one that has been made can seem unstable, most of all where that element is among its competing phases.", "The magnetic orders were compared without spin–orbit coupling, which is strong on Ru, and can change which is lowest.", "r²SCAN can give a metal moments that are too large, or that the real one lacks, and can choose the wrong order."], "structure": {"cell": {"a": 5.412, "b": 4.295, "c": 5.41, "beta": 120.13}, "sites": [["Cr", "1a", 0, 0, 0], ["Cr", "1b", 0.3333, 0.5, 0.6655], ["Ru", "1a", 0.0015, 0, 0.5026], ["Ru", "1a", 0.4972, 0, 0.9965], ["Ru", "1b", 0.8355, 0.5, 0.6675], ["Ir", "1a", 0.4995, 0, 0.5017], ["Ir", "1b", 0.3303, 0.5, 0.1619], ["Ir", "1b", 0.8331, 0.5, 0.1633]], "relaxed_in": "r²SCAN", "starting_structure": "a calculated one from the Open Quantum Materials Database"}, "values": {"mean_charges_e": {"Cr": 1.01, "Ru": -0.05, "Ir": -0.62}, "charges_of_unlike_sites_e": {"Ru1": -0.11, "Ru2": -0.02, "Ru3": -0.03, "Ir1": -0.65, "Ir2": -0.55, "Ir3": -0.65}, "mean_basin_volumes_Å3": {"Cr": 9.1, "Ru": 13.9, "Ir": 16.2}}, "ground_state": {"method": "r²SCAN", "program": "our DFT code", "energy_above_hull_meV_per_atom": 17, "magnetic_order": "ferrimagnetic"}, "run_times": {"this_property": ["Our DFT code, r²SCAN single point with Bader charges (8 atoms, 900 k-points, spin-polarised): 89 s on 16 vCPUs (AMD EPYC)."]}}